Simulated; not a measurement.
{"material": "amorphous SiO₂/largely crystalline HfO₂ with an oxide layer of 50% Sn and 50% Te", "family": "dipole layers between amorphous silica and largely crystalline hafnia", "design": {"dopant": "Sn", "codopant": "Te", "share": 50}, "added_cations_1e14_per_cm2": {"Sn": 3.63, "Te": 3.63}, "method": "Learned potentials made this structure. NEP89 quenched the two films, and PET-MAD relaxed them, and then, with every mass set to 25 u, melted the middle of the stack at 5000 K, held it at 3200 K for 4.5 ps, cooled it to 1400 K in 9 ps and then to 100 K, and relaxed it. r²SCAN at 500 eV (PAW, Γ point, dipole correction) then relaxed it for up to 12 steps, towards 0.12 eV/Å. Atoms tagged 0 stayed where the potentials put them, and those tagged 2 moved as one body. The undoped stacks' and crystalline oxides' values were calculated beforehand in the DFT code, with the same PAW files. A threshold shift is the vacuum step of a blank, which is the same stack with a layer of HfO₂, less this stack's.", "check_against_measurements": "This method missed its check: for six elements, differences between mean shifts were 0.32 V off, where 0.25 was allowed and predicting no change gives 0.44. That supports a large change's direction, and not its size. The other quantities are unchecked. No measured shift was compared for Sn. No measured shift was compared for Te.", "limits": "There is no silicon channel, gate metal or fixed charge, and the layer was put at the interface by hand. The potentials have no explicit long-range electrostatics. PET-MAD's energies favour large dipoles more than r²SCAN's do, so it probably exaggerates differences between layers. The slab's free faces can set its gap. The melt's height is fixed by an assumed volume for each oxide, which the added thickness mostly repeats.", "note": "This is one small glass. Its step scatters from glass to glass by 0.6 to 1.2 V, depending on the layer, so only the mean of many is a prediction. A state's shares are as the DFT code divides it among the atoms, and another division would give other shares.", "zero_of_the_shifts": "The blank only adds HfO₂ to HfO₂, which should shift nothing, yet its vacuum step lies 0.26 ± 0.05 V from that of the stack with no layer, for an unknown cause. So the zero of these shifts is unsure by about that much, and those from the blank were mostly more negative than the measured ones.", "threshold_shift_of_all_cells_V": {"mean": -0.39, "standard_error": 0.078, "cells": 126, "mean_from_the_stack_with_no_layer": -0.134}, "r2SCAN": {"vacuum_step_hafnia_less_silica_eV": 0.966, "slab_gap_eV": 1.987, "highest_filled_state_shares": {"O": 0.96, "Si": 0.0, "Hf": 0.04, "Sn": 0.0, "Te": 0.0}, "lowest_empty_state_shares": {"O": 0.55, "Si": 0.02, "Hf": 0.03, "Sn": 0.28, "Te": 0.11}, "threshold_shift_V": -2.788, "largest_force_left_eV_per_angstrom": 0.104, "dopants": {"Sn": {"effective_coordination_number": 4.79, "oxygen_bond_angstrom": 1.996, "share_of_its_oxygens_on_Si": 0.32, "share_of_its_oxygens_on_Hf": 0.47}, "Te": {"effective_coordination_number": 3.41, "oxygen_bond_angstrom": 1.952, "share_of_its_oxygens_on_Si": 0.36, "share_of_its_oxygens_on_Hf": 0.36}}, "Si_O_Si_bridges": 42, "oxygens_on_one_Si": 12, "O_O_bonds": 0}, "structure_from_the_learned_potentials": {"cell_angstrom": [10.5, 10.5, 30.0], "elements": "O O Si O O O O O O Si Si Si Si O O Si O Si O O O Si Si O O Si O O Si O O O O Si O Si Si O O Si O O O O O O O O Si O O O Si O O O O Si Si Si Si O Si Si O O O O O Si O O Hf O O Hf O Hf Hf O O O Hf Hf O O Hf O Hf O Hf O O O Hf O Hf O O O O O Hf O O O O O O O O O O O O O O O O Hf O O Hf Hf O O O Hf O O Hf Hf O O O Hf O O Hf Hf O Hf Hf Hf O Sn O Sn O O O Te O O O O O O Te O O Sn O Te O O Te Sn", "tags": "110010010100100011101110111010101001111001101001011001010110000100111010212121212121211122222212111112212222111211112111111211222211222212212122111111111111111111111111", "positions_angstrom": [[2.366, 5.886, 13.307], [4.326, 8.737, 10.054], [0.344, 5.976, 6.372], [9.718, 9.804, 5.56], [2.819, 2.5, 9.352], [4.152, 6.838, 8.059], [7.251, 0.693, 5.445], [0.479, 2.365, 10.679], [0.529, 8.757, 7.679], [6.568, 9.187, 11.122], [0.458, 9.596, 9.051], [3.5, 6.407, 6.632], [5.351, 4.981, 11.715], [6.832, 5.11, 6.922], [0.654, 3.058, 8.103], [5.507, 4.121, 6.79], [6.766, 10.277, 9.943], [9.471, 8.639, 11.552], [7.948, 5.756, 9.246], [6.113, 8.684, 8.064], [1.781, 2.03, 12.894], [4.309, 3.18, 9.607], [7.705, 6.434, 10.666], [4.323, 5.068, 6.175], [3.473, 9.524, 19.614], [2.945, 9.096, 10.87], [5.381, 3.715, 12.72], [5.189, 3.599, 8.298], [1.207, 2.096, 9.246], [5.562, 2.706, 5.918], [6.935, 5.263, 11.474], [8.28, 10.356, 7.648], [5.677, 9.534, 12.432], [6.818, 10.139, 8.331], [4.544, 0.043, 5.528], [2.851, 0.839, 12.84], [1.927, 3.934, 17.701], [4.797, 6.309, 12.395], [9.735, 9.26, 10.066], [5.759, 1.071, 6.082], [3.595, 9.379, 7.679], [2.889, 8.105, 12.13], [5.089, 2.13, 10.604], [9.48, 6.137, 7.302], [9.382, 1.766, 18.013], [8.721, 3.647, 7.652], [3.735, 7.748, 5.67], [1.72, 8.954, 9.867], [0.486, 8.895, 6.045], [0.358, 4.196, 12.696], [9.044, 7.058, 11.353], [1.92, 6.02, 6.85], [4.563, 8.34, 8.483], [9.634, 1.951, 13.068], [1.916, 9.595, 5.6], [4.352, 4.577, 10.484], [0.292, 7.362, 5.476], [3.525, 6.983, 13.09], [5.428, 2.181, 12.194], [8.717, 0.44, 6.176], [3.476, 9.358, 6.05], [0.119, 4.393, 5.893], [10.071, 3.192, 6.887], [0.386, 2.606, 12.278], [9.642, 1.796, 6.175], [0.574, 0.648, 8.675], [7.939, 6.233, 15.81], [2.882, 0.127, 11.393], [2.583, 10.304, 14.044], [8.234, 5.179, 7.789], [6.661, 7.677, 10.567], [5.866, 0.78, 7.678], [6.739, 5.777, 23.029], [6.789, 3.579, 15.737], [4.99, 6.891, 22.738], [9.922, 8.408, 18.867], [6.737, 4.404, 24.501], [4.979, 5.809, 19.688], [1.491, 3.114, 24.129], [6.067, 9.305, 17.978], [3.24, 4.405, 24.5], [5.398, 6.698, 17.742], [8.49, 8.364, 24.125], [7.966, 3.142, 17.529], [1.492, 9.619, 22.542], [3.315, 5.652, 20.879], [8.594, 4.619, 20.39], [9.954, 2.913, 20.72], [3.238, 5.777, 23.026], [3.239, 9.654, 24.501], [10.24, 0.531, 23.025], [10.24, 4.407, 24.502], [3.24, 1.964, 24.555], [6.74, 7.214, 24.554], [1.756, 10.16, 20.237], [1.491, 4.368, 22.545], [9.793, 5.943, 16.745], [10.252, 5.658, 20.919], [0.18, 6.613, 18.448], [10.477, 0.222, 15.684], [2.876, 1.178, 21.029], [8.488, 4.369, 22.546], [8.49, 3.113, 24.128], [3.32, 9.408, 16.73], [10.24, 1.966, 24.553], [3.239, 7.213, 24.551], [4.99, 1.642, 22.738], [10.24, 7.216, 24.553], [0.008, 6.038, 14.74], [10.436, 8.99, 12.758], [10.311, 0.362, 20.891], [8.488, 9.618, 22.541], [3.004, 6.79, 18.685], [8.768, 4.876, 18.23], [7.04, 0.355, 20.778], [5.333, 7.702, 20.03], [8.489, 6.893, 22.737], [1.48, 1.554, 19.155], [6.724, 5.42, 20.68], [6.839, 9.039, 19.908], [6.625, 1.539, 17.46], [8.423, 10.041, 18.638], [7.329, 10.377, 16.892], [6.739, 0.528, 23.028], [1.728, 2.586, 16.764], [6.88, 1.584, 12.557], [10.239, 9.657, 24.494], [1.491, 8.364, 24.125], [4.989, 9.615, 22.544], [1.491, 1.645, 22.738], [8.715, 1.27, 20.063], [1.443, 2.725, 20.763], [4.991, 4.366, 22.543], [6.74, 1.964, 24.554], [6.74, 9.655, 24.5], [4.99, 8.361, 24.127], [0.805, 9.819, 18.321], [8.489, 1.644, 22.737], [3.239, 0.528, 23.029], [1.529, 6.334, 20.029], [1.489, 6.894, 22.736], [4.109, 8.378, 18.237], [10.239, 5.779, 23.029], [4.991, 3.113, 24.127], [1.471, 4.207, 19.261], [6.195, 5.679, 16.298], [8.305, 7.784, 19.859], [7.18, 10.398, 13.615], [5.917, 10.102, 15.215], [5.991, 4.172, 17.898], [4.524, 4.766, 15.593], [8.302, 3.016, 14.246], [4.324, 1.446, 13.132], [9.362, 3.509, 15.786], [1.215, 5.036, 16.752], [8.036, 9.392, 11.969], [3.551, 3.979, 17.959], [9.676, 8.085, 16.743], [1.281, 4.736, 14.353], [8.355, 9.258, 14.871], [0.886, 8.225, 20.289], [4.067, 9.466, 14.98], [7.917, 1.289, 14.99], [4.815, 3.178, 16.672], [4.066, 7.581, 14.489], [7.685, 2.958, 19.597], [10.273, 8.963, 14.983], [0.654, 1.056, 17.392]]}, "structure_after_r2SCAN": {"cell_angstrom": [10.5, 10.5, 30.0], "elements": "O O Si O O O O O O Si Si Si Si O O Si O Si O O O Si Si O O Si O O Si O O O O Si O Si Si O O Si O O O O O O O O Si O O O Si O O O O Si Si Si Si O Si Si O O O O O Si O O Hf O O Hf O Hf Hf O O O Hf Hf O O Hf O Hf O Hf O O O Hf O Hf O O O O O Hf O O O O O O O O O O O O O O O O Hf O O Hf Hf O O O Hf O O Hf Hf O O O Hf O O Hf Hf O Hf Hf Hf O Sn O Sn O O O Te O O O O O O Te O O Sn O Te O O Te Sn", "tags": "110010010100100011101110111010101001111001101001011001010110000100111010212121212121211122222212111112212222111211112111111211222211222212212122111111111111111111111111", "positions_angstrom": [[2.264, 5.95, 13.354], [4.32, 8.725, 10.042], [0.344, 5.976, 6.372], [9.718, 9.804, 5.56], [2.832, 2.467, 9.31], [4.152, 6.838, 8.059], [7.251, 0.693, 5.445], [0.503, 2.338, 10.665], [0.529, 8.757, 7.679], [6.589, 9.177, 11.114], [0.458, 9.596, 9.051], [3.5, 6.407, 6.632], [5.333, 4.94, 11.704], [6.832, 5.11, 6.922], [0.654, 3.058, 8.103], [5.507, 4.121, 6.79], [6.781, 10.274, 9.936], [9.472, 8.608, 11.555], [7.943, 5.741, 9.24], [6.113, 8.684, 8.064], [1.782, 1.945, 12.894], [4.314, 3.143, 9.602], [7.688, 6.427, 10.656], [4.323, 5.068, 6.175], [3.349, 9.014, 19.645], [2.948, 9.078, 10.873], [5.413, 3.671, 12.693], [5.189, 3.599, 8.298], [1.217, 2.086, 9.237], [5.562, 2.706, 5.918], [6.903, 5.264, 11.449], [8.28, 10.356, 7.648], [5.664, 9.488, 12.397], [6.818, 10.139, 8.331], [4.544, 0.043, 5.528], [2.875, 0.78, 12.876], [1.796, 3.522, 17.626], [4.734, 6.236, 12.39], [9.74, 9.238, 10.062], [5.759, 1.071, 6.082], [3.595, 9.379, 7.679], [2.883, 8.067, 12.106], [5.095, 2.094, 10.588], [9.48, 6.137, 7.302], [9.2, 1.249, 17.861], [8.721, 3.647, 7.652], [3.735, 7.748, 5.67], [1.73, 8.965, 9.854], [0.486, 8.895, 6.045], [0.44, 4.135, 12.657], [9.032, 7.03, 11.333], [1.92, 6.02, 6.85], [4.563, 8.34, 8.483], [9.639, 1.922, 13.021], [1.916, 9.595, 5.6], [4.328, 4.531, 10.48], [0.292, 7.362, 5.476], [3.49, 6.953, 13.092], [5.435, 2.132, 12.185], [8.717, 0.44, 6.176], [3.476, 9.358, 6.05], [0.119, 4.393, 5.893], [10.071, 3.192, 6.887], [0.414, 2.55, 12.27], [9.642, 1.796, 6.175], [0.574, 0.648, 8.675], [7.835, 5.889, 15.724], [2.907, 0.096, 11.413], [2.619, 10.254, 14.078], [8.234, 5.179, 7.789], [6.665, 7.677, 10.528], [5.866, 0.78, 7.678], [6.616, 5.266, 22.948], [6.704, 3.268, 15.678], [4.867, 6.38, 22.657], [9.784, 7.98, 18.864], [6.615, 3.893, 24.42], [4.861, 5.334, 19.635], [1.369, 2.602, 24.048], [5.935, 8.89, 17.964], [3.118, 3.894, 24.419], [5.291, 6.284, 17.687], [8.368, 7.853, 24.044], [7.852, 2.707, 17.472], [1.37, 9.108, 22.462], [3.179, 5.137, 20.786], [8.467, 4.163, 20.334], [9.842, 2.44, 20.652], [3.116, 5.266, 22.946], [3.117, 9.143, 24.42], [10.117, 0.02, 22.944], [10.117, 3.896, 24.421], [3.117, 1.452, 24.475], [6.617, 6.702, 24.473], [1.628, 9.721, 20.165], [1.369, 3.857, 22.465], [9.658, 5.513, 16.702], [10.138, 5.178, 20.834], [0.036, 6.2, 18.375], [10.513, -0.19, 15.587], [2.752, 0.739, 20.941], [8.365, 3.858, 22.466], [8.368, 2.602, 24.048], [3.187, 9.145, 16.803], [10.117, 1.454, 24.472], [3.116, 6.702, 24.471], [4.867, 1.131, 22.658], [10.117, 6.705, 24.472], [-0.054, 5.776, 14.743], [10.426, 8.912, 12.769], [10.168, -0.136, 20.805], [8.366, 9.107, 22.46], [2.87, 6.344, 18.607], [8.611, 4.46, 18.169], [6.876, -0.088, 20.743], [5.199, 7.232, 19.966], [8.367, 6.382, 22.657], [1.336, 1.109, 19.096], [6.595, 4.946, 20.616], [6.702, 8.563, 19.916], [6.49, 1.138, 17.391], [8.278, 9.603, 18.691], [7.229, 9.954, 16.949], [6.617, 0.017, 22.948], [1.577, 2.181, 16.696], [6.864, 1.494, 12.55], [10.116, 9.146, 24.414], [1.368, 7.853, 24.044], [4.867, 9.104, 22.463], [1.369, 1.134, 22.658], [8.563, 0.807, 20.061], [1.328, 2.296, 20.714], [4.868, 3.855, 22.463], [6.618, 1.452, 24.474], [6.618, 9.144, 24.419], [4.868, 7.85, 24.047], [0.671, 9.375, 18.25], [8.367, 1.133, 22.657], [3.117, 0.017, 22.949], [1.404, 5.884, 19.966], [1.367, 6.382, 22.656], [3.975, 7.936, 18.224], [10.116, 5.268, 22.949], [4.868, 2.601, 24.046], [1.31, 3.767, 19.168], [6.107, 5.299, 16.246], [8.144, 7.293, 19.786], [7.112, 10.304, 13.652], [5.828, 9.987, 15.219], [5.859, 3.751, 17.862], [4.406, 4.397, 15.565], [8.285, 2.892, 14.217], [4.328, 1.432, 13.136], [9.298, 3.318, 15.794], [1.146, 4.666, 16.682], [8.04, 9.37, 11.97], [3.422, 3.542, 17.9], [9.477, 7.74, 16.715], [1.335, 4.628, 14.331], [8.196, 9.053, 14.895], [0.761, 7.769, 20.23], [3.981, 9.347, 15.102], [7.99, 1.145, 14.912], [4.69, 2.807, 16.623], [4.079, 7.51, 14.48], [7.588, 2.503, 19.514], [10.088, 8.584, 14.997], [0.54, 0.63, 17.343]]}, "run_times": ["melt and quench of 2 cells with the learned potential PET-MAD, 64 runs (168 atoms): 2,907 to 5,144 s each on 4 vCPUs (AMD EPYC).", "r²SCAN relaxation, 128 runs (168 atoms): 144 to 926 s each on 16 vCPUs (AMD EPYC, Intel Xeon).", "HSE06 single point, 4 runs (168 atoms): 432 to 620 s each on 16 vCPUs (AMD EPYC)."]}